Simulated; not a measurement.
{"formula": "TaNbPt2Ga2", "space_group": "Pm", "property": "refractive index and optical absorption", "method": {"name": "r²SCAN by independent particles, moved to HSE06's gap, without excitons, local fields, phonons or spin–orbit coupling", "program": "dft", "known_error": "In our tests on 54 crystals with direct gaps over 1.2 eV, it missed the refractive index measured below the gap by 3% on average, while Abbe numbers were about a quarter too high, and absorption near the edge was often only half the measured."}, "notes": ["The onsets share the error of HSE06's gap. In our tests on nine compounds of Pd, Pt or Ir without moments, none an oxide, fluoride or chloride, HSE06 missed the measured gap by 0.3 eV on average, either way.", "Coordinates of k are in the reciprocal axes of the conventional cell.", "The remaining notes are on the crystal's structure and ground state.", "In an intermetallic compound, boride, carbide or silicide of a transition metal, the gap in r²SCAN can be too wide as well as too narrow.", "With spin–orbit coupling a gap in r²SCAN is usually too narrow, so it needn't be nearer the real one than the gap without."], "caution": "Some of these results are doubtful; see the notes after them.", "values": {"refractive_index_at_long_wavelengths": 4.32, "electronic_permittivity": 18.7, "refractive_index_at_589_nm": 5.48, "refractive_index_at_589_nm_by_polarisation": {"nearly perpendicular to the bc plane": 5.46, "along b": 5.49, "at 3° from c": 5.5}, "birefringence_at_long_wavelengths": 0.002, "birefringence_at_589_nm": 0.042, "abbe_number": null, "onset_of_direct_absorption_at_1_per_μm_eV": 1.32, "onset_above_band_gap_eV": 0.06, "onset_of_direct_absorption_at_10_per_μm_eV": 1.74, "direct_absorption_at_589_nm_per_μm": 23, "efficiency_of_an_ideal_solar_cell_0.5_μm_thick_by_direct_absorption_percent": 31.5}, "structure": {"cell": {"a": 8.517, "b": 4.259, "c": 12.776, "beta": 109.47}, "sites": [["Ta", "1a", 0, 0, 0], ["Ta", "1a", 0.2501, 0, 0.5001], ["Ta", "1a", 0.5, 0, 1], ["Ta", "1b", 0.125, 0.5, 0.75], ["Nb", "1a", 0.7499, 0, 0.5], ["Nb", "1b", 0.3751, 0.5, 0.25], ["Nb", "1b", 0.625, 0.5, 0.75], ["Nb", "1b", 0.875, 0.5, 0.25], ["Pt", "1a", 0.1876, 0, 0.875], ["Pt", "1a", 0.4369, 0, 0.3754], ["Pt", "1a", 0.6878, 0, 0.8757], ["Pt", "1a", 0.9385, 0, 0.3754], ["Pt", "1b", 0.0622, 0.5, 0.1241], ["Pt", "1b", 0.3116, 0.5, 0.6248], ["Pt", "1b", 0.562, 0.5, 0.1241], ["Pt", "1b", 0.8136, 0.5, 0.6255], ["Ga", "1a", 0.1248, 0, 0.2497], ["Ga", "1a", 0.375, 0, 0.75], ["Ga", "1a", 0.625, 0, 0.2499], ["Ga", "1a", 0.8752, 0, 0.7503], ["Ga", "1b", 0.2499, 0.5, 0.9997], ["Ga", "1b", 0.5, 0.5, 0.5002], ["Ga", "1b", 0.75, 0.5, 0.9999], ["Ga", "1b", 1.0001, 0.5, 0.5001]], "relaxed_in": "r²SCAN", "starting_structure": "a calculated one from the Open Quantum Materials Database"}, "ground_state": {"method": "r²SCAN", "program": "dft", "energy_above_hull_meV_per_atom": 0, "magnetic_order": "none"}, "notes_on_the_results": {"notes": ["Every transition is moved up by 0.36 eV, which makes the least direct gap 1.26 eV, as in HSE06. That is also its band gap.", "The transition across r²SCAN's least direct gap, at the zone-boundary point k = (0, 0.5, 0.5), is allowed: its Kane energy 2|p|²/m is 2.65 eV, as a mean over polarisations. That is summed over the 2 transitions within about 0.03 eV of the lowest. Another strong transition lies only 0.08 eV higher, and isn't counted.", "The polarisations' onsets lie close together: their spread, from where one reaches 1 per μm to where all do, is 0.05 eV.", "Up to 8 eV, the mean ε₂, smoothed by 0.1 eV, has peaks of 43 at 3.1 eV, 12 at 5.1 eV and 17 at 6.4 eV.", "Light of 589 nm lies above the direct gap, so the index there is the real part of a complex one, which we haven't tested and which can change fast with the wavelength. The mean index rises by 0.5631 from 656 to 486 nm, for an Abbe number of 8.0, which doesn't count, since the crystal absorbs at or near those wavelengths.", "Sunlight (AM1.5G) offers 37.3 mA/cm² above the band gap of 1.26 eV, of which a film 500 nm thick on a mirror, with no reflection at its front, absorbs 35.7. With only the radiative loss of a perfect absorber with that gap, a film's efficiency would be 31.5%.", "Spin–orbit coupling, which is left out, narrows the least direct gap by 0.12 eV, and may move the onsets by as much.", "The remaining notes are on the crystal's structure and ground state.", "The ground state's band edges weren't searched for again with spin–orbit coupling, so its gap with that may be too wide."]}, "run_times": {"this_property": ["HSE06 single point with band energies (24 atoms, 50 k-points, bands at 8 k-points): 2.2 min on 32 vCPUs (Intel Xeon).", "r²SCAN single point with independent-particle optics (24 atoms, 80 k-points, 343 bands, k·p interpolation between the k-points): 5.0 min on 16 vCPUs (Intel Xeon).", "r²SCAN single point with independent-particle optics (24 atoms, 80 k-points, 1 k-point for the optics, 113 empty bands): 1.9 min on 16 vCPUs (Intel Xeon).", "Together these used 3.0 vCPU-hours."]}}